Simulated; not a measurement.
{"material": "I4/mmm HfH₂(101) on P-6m2 WN(10-10)", "family": "joints between two conductors", "design": {"substrate": "WN", "film": "HfH2", "fit": 1}, "method": "One abrupt interface between two stoichiometric slabs in vacuum, at 0 K, with the film strained to the substrate. Indices are on the axes of each space group's standard setting. Each crystal was relaxed beforehand in r²SCAN+rVV10 in VASP. The learned potential PET-MAD ranked its faces and endings, and with D3 chose the arrangement, and but for magnetic metals and some other magnets set the film's thinning and inner displacements and each slab's far face, which DFT holds as they are. r²SCAN+rVV10 in our DFT code (PAW, 480 eV, dipole correction) relaxed up to 6 Å on each side of the interface, and the same atoms of each slab alone, for up to three pairs of endings. The values are those of the pair with the highest work of separation less the cost of its two cuts, which is the potential's less what the bare slabs gain in DFT.", "check_against_measurements": {"summary": "The works were compared with published values for 30 pairs. The 6 pairs of solid elements, whose values rest on estimated surface energies, were 0.27 J/m² off (root mean square), but the 24 of a metal on a carbide, nitride or boride, mostly measured as liquid drops and then raised by 28% (the median by which the solid metals' calculated surface energies exceed their liquids' measured surface tensions), were 1.3 J/m² too high on average, and their differences hardly beat predicting none (1.15 against 1.26 J/m²). The work functions of 41 faces, nearly all of elements, were 0.31 eV off, and 0.11 eV too low on average. Works between other compounds, and the distance, are unchecked. About a fifth of the library was added after this comparison: most of its magnets, ordered alloys and semimetals, every crystal of over 24 atoms, and those with Pr, Nd or a noble gas.", "properties": {"work of separation": {"bar": "missed, with an error in a change of 1.18 J/m², against a bar of 0.45 and 1.44 for predicting no change", "least_change_taken_as_resolved": "1.45 J/m²"}, "contact potential": {"bar": "missed, with an error in a change of 0.41 eV, against a bar of 0.30 and 0.82 for predicting no change", "least_change_taken_as_resolved": "0.45 eV"}}}, "warnings": ["Nothing tests how far the two crystals would react in time, or whether this interface could be grown. Other faces, endings or oxygen contents can give very different values."], "substrate": {"formula": "WN", "space_group": "P-6m2", "lattice_lengths_A": [2.845, 2.845, 2.888], "face": "(10-10)", "cells_in_the_ending": 1, "outer_planes_before_relaxing": "N, W at 0.8 Å, N at 2.5 Å", "on_the_relaxed_bare_face": "each element's outermost atom lies at a depth of 0.0 Å for N and 0.7 Å for W", "bare_work_function_eV": 5.07}, "film": {"formula": "HfH2", "space_group": "I4/mmm", "lattice_lengths_A": [3.45, 3.45, 4.309], "face": "(101)", "cells_in_the_ending": 1, "outer_planes_before_relaxing": "H, Hf at 0.7 Å, H at 1.3 Å, H at 2.7 Å", "on_the_relaxed_bare_face": "each element's outermost atom lies at a depth of 0.0 Å for H and 0.8 Å for Hf", "note": "The lattice lengths are the unstrained crystal's, and the bare levels the strained film's.", "bare_work_function_eV": 3.75}, "fit": "6 cells of HfH₂(101) on 7 of WN(10-10), with [1-1-1] along [1-21-6], in 57.5 Å² and 142 atoms; the film is strained by +2.1% and −1.4% in the plane and −0.3% along its normal", "values": {"work_of_separation_J_per_m2": 2.81, "shortest_distance_across_A": 2.14, "contact_potential_eV": -1.31}, "standard_errors": {}, "definitions": {"work_of_separation_J_per_m2": "The energy to part the interface into two relaxed slabs, with the film still strained.", "shortest_distance_across_A": "The shortest distance between an atom of the substrate and one of the film.", "contact_potential_eV": "The film's work function less the substrate's, on the bare faces that join."}, "search": ["the learned potential PET-MAD, with D3's dispersion, relaxed 32 placings, and has a work of separation of 2.68 J/m² for this one", "WN ends, before relaxing and in one cell of its face, in N, W at 0.8 Å, N at 2.5 Å", "HfH₂ ends, before relaxing and in one cell of its face, in H, Hf at 0.7 Å, H at 1.3 Å, H at 2.7 Å"], "other_endings": [], "bonding": "shortest distance across 2.14 Å (Hf–N, the film's atom first); contacts within 1.17 times their covalent radii and 0.7 Å of both atoms' shortest: Hf–N 13.9 per nm² at 2.14–2.37 Å", "structure": {"cell_A": [[2.845, 5.776, 0.0], [-8.535, 2.888, 0.0], [0.0, 0.0, 34.56]], "symbols": "W N W N W N W N W N W N W N W N W N W N W N W N W N W N W N W N W N W N W N W N W N W N W N W N W N W N W N W N W N W N W N W N W N W N W N H Hf H H Hf H H Hf H H Hf H H Hf H H Hf H H Hf H H Hf H H Hf H H Hf H H Hf H H Hf H H Hf H H Hf H H Hf H H Hf H H Hf H H Hf H H Hf H H Hf H H Hf H H Hf H H Hf H H Hf H", "substrate_atoms": 70, "positions_from_the_learned_potential_A": [[-5.69, 2.89, 6.52], [-4.27, 4.33, 7.23], [-4.27, 2.89, 8.89], [-2.85, 4.33, 9.73], [-5.69, 2.89, 11.37], [-4.27, 4.33, 12.19], [-4.27, 2.9, 13.84], [-2.84, 4.34, 14.6], [-5.69, 2.87, 16.28], [-4.29, 4.32, 16.97], [-5.69, 5.77, 6.52], [-4.27, 7.22, 7.23], [-4.27, 5.77, 8.89], [-2.85, 7.22, 9.73], [-5.69, 5.78, 11.37], [-4.27, 7.22, 12.19], [-4.27, 5.78, 13.83], [-2.84, 7.23, 14.63], [-5.67, 5.75, 16.25], [-4.19, 7.17, 17.0], [-2.84, 2.89, 6.52], [-1.42, 4.33, 7.23], [-1.42, 2.89, 8.89], [-0.0, 4.33, 9.73], [-2.84, 2.89, 11.37], [-1.42, 4.33, 12.19], [-1.43, 2.89, 13.83], [0.0, 4.32, 14.6], [-2.85, 2.86, 16.29], [-1.39, 4.31, 16.97], [-2.84, 5.77, 6.52], [-1.42, 7.22, 7.23], [-1.42, 5.77, 8.89], [-2.85, 1.45, 9.73], [-2.84, 5.78, 11.37], [-1.42, 7.22, 12.19], [-1.42, 5.78, 13.83], [-2.86, 1.45, 14.63], [-2.83, 5.74, 16.23], [-1.42, 7.17, 17.1], [-5.69, 8.66, 6.52], [-7.11, 4.33, 7.23], [-7.11, 2.89, 8.89], [-5.69, 4.33, 9.73], [-8.53, 2.89, 11.37], [-7.11, 4.33, 12.19], [-7.11, 2.89, 13.83], [-5.7, 4.35, 14.61], [-5.7, 8.63, 16.25], [-7.19, 4.29, 16.97], [0.0, 2.89, 6.52], [1.42, 4.33, 7.23], [1.42, 2.89, 8.89], [-5.69, 7.22, 9.73], [0.0, 2.89, 11.37], [1.42, 4.33, 12.19], [1.42, 2.89, 13.83], [-5.68, 7.22, 14.61], [0.0, 2.86, 16.27], [1.5, 4.29, 16.96], [0.0, 5.77, 6.52], [-1.42, 1.44, 7.23], [1.42, 5.77, 8.89], [-0.0, 1.45, 9.73], [0.0, 5.78, 11.37], [-1.42, 1.44, 12.19], [1.42, 5.77, 13.83], [-0.01, 1.45, 14.62], [-0.01, 5.74, 16.23], [-1.51, 1.4, 17.0], [-2.07, 6.15, 28.04], [-3.29, 1.35, 27.24], [-3.52, 5.22, 26.57], [-3.05, 1.43, 25.22], [-3.29, 5.31, 24.49], [-1.63, 6.29, 23.83], [-3.1, 5.36, 22.47], [-1.46, 6.34, 21.8], [-2.67, 1.53, 21.06], [-1.39, 6.31, 19.75], [-1.19, 4.37, 19.13], [-2.85, 5.4, 18.57], [-3.49, 3.27, 28.04], [-1.87, 4.23, 27.24], [-4.94, 2.33, 26.57], [-1.63, 4.32, 25.22], [-4.71, 2.42, 24.49], [-3.06, 3.4, 23.83], [-4.54, 2.47, 22.46], [-2.88, 3.43, 21.82], [-1.24, 4.41, 21.19], [-2.8, 3.45, 19.82], [-2.65, 1.5, 18.91], [-4.28, 2.54, 19.15], [-6.81, 3.27, 28.04], [-5.19, 4.23, 27.24], [-5.41, 8.1, 26.57], [-4.95, 4.32, 25.22], [-5.19, 8.19, 24.49], [-6.37, 3.4, 23.83], [-5.01, 8.26, 22.47], [-6.21, 3.45, 21.8], [-4.55, 4.41, 21.19], [-6.11, 3.49, 19.79], [-3.04, 7.31, 18.91], [-4.72, 8.29, 18.99], [-5.39, 6.15, 28.04], [-3.77, 7.12, 27.24], [-6.84, 5.22, 26.57], [-3.53, 7.21, 25.22], [-6.61, 5.31, 24.49], [-4.95, 6.29, 23.83], [-6.41, 5.37, 22.47], [-4.76, 6.35, 21.8], [-3.13, 7.32, 21.06], [-4.65, 6.35, 19.76], [-4.48, 4.43, 19.12], [-6.11, 5.43, 18.58], [1.25, 6.15, 28.04], [0.03, 1.35, 27.24], [-0.2, 5.22, 26.57], [0.27, 1.43, 25.22], [0.03, 5.31, 24.49], [-1.16, 0.51, 23.83], [0.21, 5.37, 22.47], [-1.0, 0.56, 21.79], [0.65, 1.53, 21.15], [-0.94, 0.57, 19.76], [2.14, 4.42, 19.07], [0.41, 5.38, 18.65], [-0.17, 3.27, 28.04], [1.45, 4.23, 27.24], [-1.62, 2.33, 26.57], [1.69, 4.32, 25.22], [-1.39, 2.42, 24.49], [0.26, 3.4, 23.83], [-1.2, 2.47, 22.47], [0.45, 3.45, 21.81], [2.08, 4.42, 21.14], [0.54, 3.46, 19.79], [0.73, 1.52, 19.06], [-1.0, 2.49, 18.98]], "relaxed_positions_A": [[-5.69, 2.89, 6.52], [-4.27, 4.33, 7.23], [-4.27, 2.89, 8.89], [-2.85, 4.33, 9.73], [-5.69, 2.89, 11.37], [-4.27, 4.33, 12.19], [-4.27, 2.92, 13.85], [-2.84, 4.32, 14.61], [-5.69, 2.89, 16.31], [-4.28, 4.34, 17.03], [-5.69, 5.77, 6.52], [-4.27, 7.22, 7.23], [-4.27, 5.77, 8.89], [-2.85, 7.22, 9.73], [-5.69, 5.78, 11.37], [-4.27, 7.22, 12.19], [-4.26, 5.8, 13.85], [-2.84, 7.28, 14.62], [-5.67, 5.79, 16.26], [-4.2, 7.19, 17.06], [-2.84, 2.89, 6.52], [-1.42, 4.33, 7.23], [-1.42, 2.89, 8.89], [-0.0, 4.33, 9.73], [-2.84, 2.89, 11.37], [-1.42, 4.33, 12.19], [-1.42, 2.91, 13.86], [0.01, 4.31, 14.62], [-2.85, 2.89, 16.31], [-1.4, 4.35, 17.02], [-2.84, 5.77, 6.52], [-1.42, 7.22, 7.23], [-1.42, 5.77, 8.89], [-2.85, 1.45, 9.73], [-2.84, 5.78, 11.37], [-1.42, 7.22, 12.19], [-1.43, 5.8, 13.84], [-2.87, 1.5, 14.63], [-2.84, 5.79, 16.22], [-1.44, 7.18, 17.17], [-5.69, 8.66, 6.52], [-7.11, 4.33, 7.23], [-7.11, 2.89, 8.89], [-5.69, 4.33, 9.73], [-8.53, 2.89, 11.37], [-7.11, 4.33, 12.19], [-7.12, 2.92, 13.85], [-5.69, 4.35, 14.63], [-5.71, 8.67, 16.28], [-7.17, 4.31, 17.03], [0.0, 2.89, 6.52], [1.42, 4.33, 7.23], [1.42, 2.89, 8.89], [-5.69, 7.22, 9.73], [0.0, 2.89, 11.37], [1.42, 4.33, 12.19], [1.44, 2.9, 13.86], [-5.68, 7.26, 14.62], [0.01, 2.89, 16.31], [1.49, 4.3, 17.02], [0.0, 5.77, 6.52], [-1.42, 1.44, 7.23], [1.42, 5.77, 8.89], [-0.0, 1.45, 9.73], [0.0, 5.78, 11.37], [-1.42, 1.44, 12.19], [1.4, 5.79, 13.84], [-0.02, 1.48, 14.65], [-0.03, 5.79, 16.21], [-1.52, 1.41, 17.04], [-2.08, 6.05, 28.16], [-3.3, 1.24, 27.36], [-3.53, 5.11, 26.69], [-3.07, 1.33, 25.34], [-3.3, 5.2, 24.61], [-1.65, 6.18, 23.95], [-3.1, 5.26, 22.59], [-1.44, 6.25, 21.9], [-2.67, 1.44, 21.16], [-1.37, 6.22, 19.83], [-1.19, 4.25, 19.18], [-2.85, 5.26, 18.8], [-3.51, 3.16, 28.16], [-1.88, 4.13, 27.36], [-4.95, 2.22, 26.69], [-1.64, 4.22, 25.34], [-4.73, 2.31, 24.61], [-3.07, 3.3, 23.95], [-4.53, 2.37, 22.58], [-2.85, 3.35, 21.92], [-1.22, 4.32, 21.27], [-2.82, 3.35, 19.92], [-2.68, 1.43, 18.91], [-4.31, 2.46, 19.16], [-6.82, 3.16, 28.16], [-5.2, 4.13, 27.36], [-5.43, 8.0, 26.69], [-4.96, 4.22, 25.34], [-5.2, 8.09, 24.61], [-6.39, 3.3, 23.95], [-5.01, 8.16, 22.58], [-6.17, 3.36, 21.91], [-4.54, 4.33, 21.27], [-6.13, 3.39, 19.89], [-3.04, 7.23, 18.91], [-4.74, 8.21, 19.05], [-5.4, 6.05, 28.16], [-3.78, 7.02, 27.36], [-6.85, 5.11, 26.69], [-3.54, 7.11, 25.34], [-6.62, 5.2, 24.61], [-4.97, 6.18, 23.95], [-6.41, 5.26, 22.59], [-4.73, 6.27, 21.92], [-3.12, 7.23, 21.16], [-4.66, 6.28, 19.84], [-4.5, 4.33, 19.18], [-6.18, 5.31, 18.86], [1.24, 6.05, 28.16], [0.01, 1.24, 27.36], [-0.21, 5.11, 26.69], [0.25, 1.33, 25.34], [0.02, 5.2, 24.61], [-1.17, 0.41, 23.95], [0.21, 5.26, 22.59], [-0.98, 0.46, 21.89], [0.66, 1.44, 21.22], [-0.92, 0.46, 19.84], [2.16, 4.34, 19.05], [0.42, 5.27, 18.83], [-0.19, 3.16, 28.16], [1.44, 4.13, 27.36], [-1.63, 2.22, 26.69], [1.68, 4.22, 25.34], [-1.41, 2.31, 24.61], [0.25, 3.3, 23.95], [-1.2, 2.36, 22.58], [0.48, 3.36, 21.92], [2.1, 4.32, 21.21], [0.54, 3.36, 19.89], [0.69, 1.44, 19.08], [-1.03, 2.38, 19.03]], "largest_force_eV_per_A": 0.033}, "run_times": ["structure search with the learned potential PET-MAD and D3 (142 atoms): 298 s on 16 vCPUs (AMD EPYC).", "r²SCAN+rVV10 relaxation of a slab in our DFT code, 3 runs (70 to 142 atoms): 61 to 451 s each on 16 vCPUs (AMD EPYC).", "r²SCAN+rVV10 single point of a slab in our DFT code, 3 runs (70 to 142 atoms): 66 to 234 s each on 16 vCPUs (AMD EPYC, Intel Xeon)."]}